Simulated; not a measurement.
{"material": "amorphous Si₆₃H₁₉N₁₈ at 2.310 g/cm³", "nominal_atomic_percent": {"H": 19.0, "N": 18.0, "Si": 63.0}, "how_its_cells_were_made": "Learned potentials (NEPs) cooled 6 melts of about 114 atoms (starting temperature 3000 to 3400 K) at 6.6 to 27 K/ps, at the stated density. Of several coolings of each, the amorphous one of lowest energy was annealed by the learned potential PET-MAD. The amorphous ones were 6 from NEP89. VASP, in r²SCAN+rVV10 without spin, then relaxed each glass's atoms at 0 K. Springs hindered gas molecules from forming while it was hot. The density is an input. So fast a quench leaves far more dangling bonds than a real film has, and the composition may really crystallise or unmix.", "cell": "Number 1 of 6. One cell's values scatter about the glass's.", "atoms_in_the_cell": {"H": 22, "N": 20, "Si": 72}, "structure": {"method": "A learned potential's quench, last relaxed in r²SCAN+rVV10 by our DFT code.", "cubic_cell_side_angstrom": 11.866, "positions_angstrom": {"H": [[3.04, 4.79, 8.9], [10.41, 1.66, 8.57], [9.29, 5.55, 4.53], [4.87, 2.09, 2.56], [6.43, 3.44, 7.74], [3.35, 2.82, 6.37], [5.56, 6.19, 3.57], [8.39, 5.98, 1.06], [0.57, 11.79, 3.84], [8.16, 3.93, 5.06], [6.4, 6.47, 1.34], [10.34, 1.84, 3.46], [6.15, 2.04, 4.61], [0.31, 5.11, 3.03], [6.3, 2.82, 9.78], [4.78, 4.64, 10.79], [5.15, 4.39, 6.55], [7.56, 6.21, 10.18], [4.04, 2.99, 8.57], [6.56, 0.7, 2.76], [10.94, 3.73, 8.06], [7.92, 6.25, 3.23]], "N": [[3.06, 0.35, 7.4], [8.43, 3.9, 9.26], [4.03, 10.08, 8.87], [1.72, 6.12, 0.95], [5.81, 0.25, 7.84], [6.61, 4.06, 2.48], [3.83, 0.8, 9.95], [7.29, 11.63, 5.52], [7.92, 3.01, 0.04], [10.83, 6.7, 1.58], [1.25, 7.46, 3.34], [7.35, 0.63, 10.4], [3.97, 4.36, 1.4], [4.15, 3.94, 4.19], [2.62, 3.17, 10.82], [10.07, 4.81, 11.43], [5.13, 2.23, 11.86], [4.58, 11.25, 5.32], [9.6, 3.97, 2.14], [5.72, 2.0, 5.54]], "Si": [[10.87, 1.98, 9.97], [7.89, 9.16, 1.93], [7.26, 9.86, 5.35], [8.88, 11.25, 1.56], [2.19, 1.0, 1.42], [7.35, 9.02, 7.53], [9.75, 5.41, 1.14], [8.99, 10.76, 7.84], [8.61, 0.83, 5.02], [11.12, 8.16, 0.51], [0.38, 8.55, 7.44], [5.57, 9.45, 2.2], [11.05, 10.32, 1.72], [4.91, 3.56, 2.66], [10.92, 2.78, 2.45], [5.8, 0.37, 6.08], [4.11, 3.66, 11.68], [9.2, 3.47, 10.76], [8.01, 3.19, 1.81], [0.75, 11.19, 9.64], [3.87, 8.0, 5.37], [4.61, 3.29, 5.72], [1.41, 2.69, 3.06], [11.2, 6.7, 6.58], [4.95, 10.58, 0.28], [2.44, 4.48, 4.22], [0.03, 1.22, 6.46], [10.89, 9.87, 8.83], [2.82, 6.7, 3.69], [2.59, 9.65, 9.83], [1.08, 9.12, 3.83], [0.85, 3.26, 10.96], [1.01, 6.96, 11.41], [8.1, 9.01, 11.34], [5.12, 9.78, 4.49], [1.38, 0.93, 4.61], [2.94, 11.49, 5.83], [10.78, 9.89, 4.11], [4.27, 11.74, 8.55], [10.94, 11.86, 11.16], [1.58, 10.61, 1.93], [10.46, 6.35, 8.82], [1.57, 0.96, 8.15], [6.67, 2.16, 11.04], [6.66, 5.8, 2.64], [4.49, 7.87, 0.77], [5.26, 8.84, 8.67], [8.9, 3.0, 5.95], [0.04, 1.65, 0.66], [0.52, 6.35, 2.25], [8.27, 5.63, 9.0], [2.87, 9.5, 0.28], [8.01, 1.09, 2.81], [4.12, 0.81, 11.67], [3.36, 6.01, 1.52], [2.76, 5.85, 7.9], [4.84, 6.96, 7.23], [7.38, 0.62, 8.61], [11.17, 3.4, 6.62], [10.33, 11.42, 5.9], [3.03, 2.27, 9.39], [1.76, 7.59, 9.17], [9.11, 6.73, 5.41], [10.05, 8.23, 10.28], [11.54, 5.26, 10.57], [2.04, 9.34, 5.94], [7.78, 2.88, 8.0], [7.33, 6.65, 7.1], [1.07, 4.99, 6.21], [8.84, 8.66, 4.07], [5.85, 8.71, 10.92], [8.55, 11.38, 11.13]]}}, "density": {"method": "It's an input.", "g_per_cm3": 2.31}, "pressure": {"method": "The static pressure at that density, in r²SCAN+rVV10 by our DFT code.", "known_error": "It was within 1.5 GPa of VASP's in 19 films. It depends on the quench, and isn't a prediction of a deposited film's stress.", "gpa": -0.1}, "thermal_conductivity": {"method": "Calculated by the harmonic theory of Allen and Feldman, in r²SCAN+rVV10 without spin, by our plane-wave PAW DFT code. That relaxed the cell's atoms again at its volume, to 0.003 eV/Å, and found its force constants by perturbation theory, at 500 eV and the k-point (¼, ¼, ¼). They were interpolated to 4×4×4 wavevectors, with the long-ranged forces of the Born charges. A mode's diffusivity sums its couplings to the others by the heat flux, and we gave that sum's delta function a Gaussian's standard deviation of 1.2 meV, which is four spacings of the lower half of the modes. The modes have Bose–Einstein statistics, and the structure is frozen at every temperature. Anharmonicity, the long free paths of sound waves, any electrons' heat and a film's interfaces are left out.", "known_error": "It failed its check, and can read far too low. For 17 films of silicon nitride, silicon and carbon at room temperature, it gave a median 0.7 of the measured value, and 0.4 to 1.0 for eight in ten. It told them apart no better than one constant does. Hydrogenated silicon came out at a third of the measured value, and a bulk diamond-like carbon at under a tenth. Three carbon films read 0.8 to 1.5 at room temperature, and 0.4 to 0.9 at 100 K.", "cautions": ["Some of these results are doubtful; see the notes after them."], "at_300_k_w_per_m_k": 0.691, "along_x_y_and_z_at_300_k_w_per_m_k": [0.776, 0.617, 0.679], "by_temperature_w_per_m_k": {"100 K": 0.382, "150 K": 0.519, "200 K": 0.602, "250 K": 0.655, "300 K": 0.691, "400 K": 0.733, "500 K": 0.755, "600 K": 0.769}, "notes_on_the_results": {"cautions": ["In this cell, halving or doubling the Gaussian changes the value at 100 K by 11%."]}}, "dielectric_response": {"method": "Perturbation theory in r²SCAN+rVV10 by our DFT code, on a shifted 2×2×2 mesh, with the ions' part from the harmonic modes at Γ. One soft mode can dominate that part in a cell.", "known_error": "These weren't checked against measurements, and defect levels in a quenched cell's gap can inflate them. In 16 cells the electronic constant was a median 7% above that of a method in VASP, and the static one 11%.", "electronic_dielectric_constant": 10.5, "static_dielectric_constant": 12.8, "mean_born_charges_e": {"H": -0.56, "N": -3.09, "Si": 1.03}}, "run_times": ["r²SCAN+rVV10 relaxation, perturbation theory with a field and Allen–Feldman sums in our DFT code (114 atoms): 949 s on 16 vCPUs (AMD EPYC)."]}